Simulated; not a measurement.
{"material": "amorphous Zn₄₉In₃₅Ga₁₆ oxide", "nominal_atomic_percent": {"Ga": 7.1, "In": 15.52, "O": 55.65, "Zn": 21.73}, "how_its_cells_were_made": "The learned potential PET-MAD-S 1.6 cooled 6 melts of about 97 atoms (starting temperature 2800 to 3300 K) at 61 to 73 K/ps, with its pressure corrected to DFT's, to 45% of their starting temperature, and then to 300 K in a few ps. VASP, in r²SCAN+rVV10 without spin, then relaxed each glass's atoms and volume at 0 K. Springs kept the hot anions from pairing. So fast a quench leaves more disorder than a real glass has, and the composition may really crystallise or unmix.", "cell": "Number 5 of 6. One cell's values scatter about the glass's.", "atoms_in_the_cell": {"Ga": 7, "In": 15, "O": 54, "Zn": 21}, "structure": {"method": "A learned potential's quench, last relaxed in r²SCAN+rVV10 by our DFT code.", "cubic_cell_side_angstrom": 10.65, "positions_angstrom": {"Ga": [[3.86, 4.7, 2.07], [2.03, 4.63, 4.25], [0.97, 8.02, 8.01], [7.09, 8.0, 9.79], [7.25, 9.97, 7.08], [7.57, 1.13, 4.68], [6.48, 5.26, 10.44]], "In": [[6.58, 0.07, 1.61], [8.72, 2.88, 10.45], [7.27, 3.66, 2.44], [9.74, 1.15, 2.54], [0.44, 4.42, 7.55], [1.33, 3.33, 0.03], [9.63, 8.16, 1.9], [4.09, 4.52, 7.84], [1.84, 9.65, 3.49], [2.15, 9.82, 10.38], [5.14, 10.4, 9.34], [9.3, 9.98, 9.89], [7.34, 4.5, 7.58], [2.42, 1.74, 8.24], [9.58, 6.1, 10.04]], "O": [[3.18, 1.24, 6.21], [4.14, 6.53, 2.29], [3.77, 4.07, 3.88], [9.25, 8.14, 5.39], [0.52, 8.99, 9.48], [4.48, 6.05, 6.26], [6.55, 5.18, 3.65], [8.55, 0.48, 6.16], [4.95, 1.0, 0.52], [0.06, 6.45, 1.09], [0.56, 7.98, 3.35], [8.48, 2.57, 3.94], [2.69, 7.42, 7.93], [10.44, 6.52, 7.99], [6.37, 9.05, 5.69], [3.02, 0.72, 3.2], [2.31, 8.83, 1.61], [3.12, 10.4, 8.49], [7.71, 6.11, 9.03], [0.95, 9.18, 6.57], [3.18, 3.39, 0.92], [5.59, 4.15, 1.21], [9.75, 5.29, 4.0], [5.51, 9.3, 2.71], [3.29, 8.97, 4.99], [7.01, 9.87, 10.4], [9.21, 1.27, 9.25], [7.77, 1.83, 1.43], [9.15, 3.71, 6.83], [8.03, 10.54, 3.34], [1.92, 1.28, 10.47], [6.14, 0.58, 7.75], [10.01, 10.16, 1.27], [8.3, 4.76, 0.92], [5.78, 1.16, 4.77], [6.26, 7.0, 0.48], [4.33, 2.51, 8.6], [10.32, 4.13, 9.61], [5.7, 3.67, 6.54], [10.42, 2.9, 1.48], [4.06, 8.86, 10.38], [1.78, 5.12, 2.48], [0.68, 2.26, 7.31], [0.98, 3.2, 4.6], [2.19, 4.15, 8.63], [5.82, 8.3, 8.39], [1.54, 5.84, 5.6], [0.33, 0.36, 4.15], [7.94, 7.47, 2.96], [8.82, 7.99, 10.59], [6.92, 3.57, 9.48], [7.45, 6.2, 6.3], [8.42, 9.02, 8.12], [4.89, 5.55, 9.38]], "Zn": [[2.75, 9.98, 6.62], [8.07, 6.11, 4.46], [0.04, 6.9, 4.85], [6.17, 6.77, 2.39], [7.65, 8.83, 4.26], [2.96, 7.23, 5.96], [4.29, 8.36, 1.55], [5.22, 4.73, 4.97], [10.35, 4.81, 2.18], [10.13, 9.91, 5.56], [1.78, 6.98, 2.0], [5.09, 1.76, 6.59], [4.2, 7.34, 9.17], [8.8, 7.35, 7.17], [4.85, 10.11, 4.39], [5.08, 2.83, 10.36], [5.87, 7.37, 6.66], [9.51, 1.73, 7.42], [2.07, 1.66, 4.69], [3.28, 1.47, 1.48], [9.79, 3.58, 4.96]]}}, "density": {"method": "The volume that VASP's r²SCAN+rVV10 gave after the learned potential's quench.", "known_error": "It was 4% from the measured density (root mean square) in 45 oxide glasses and dense films.", "g_per_cm3": 6.11}, "thermal_conductivity": {"method": "Calculated by the harmonic theory of Allen and Feldman, in r²SCAN+rVV10 without spin, by our plane-wave PAW DFT code. That relaxed the cell's atoms again at its volume, to 0.003 eV/Å, and found its force constants by perturbation theory, at 500 eV and Γ. They were interpolated to 4×4×4 wavevectors, with the long-ranged forces of the Born charges. A mode's diffusivity sums its couplings to the others by the heat flux, and we gave that sum's delta function a Gaussian's standard deviation of 0.99 meV, which is four spacings of the lower half of the modes. The modes have Bose–Einstein statistics, and the structure is frozen at every temperature. Anharmonicity, the long free paths of sound waves, any electrons' heat and a film's interfaces are left out.", "known_error": "It usually reads low, and it failed its check on films. For about 55 bulk oxide glasses at room temperature, it gave a median 0.8 of the measured value, and 0.65 to 1.1 for eight in ten. About a quarter of those were measured as diffusivities, which we multiplied by our own heat capacities. For 19 oxide and nitride films the median was 0.8 too, but that range was 0.5 to 1.6, and it predicted the changes between one laboratory's films no better than assuming none. In–Zn and In–Ga–Zn oxides read 0.45 to 0.75, and no oxide of Hf or Zr could be checked. Other temperatures are nearly unchecked, and the cold values can be much lower still, as Si₃N₄'s was at 100 K.", "cautions": ["Some of these results are doubtful; see the notes after them."], "at_300_k_w_per_m_k": 0.79, "along_x_y_and_z_at_300_k_w_per_m_k": [0.796, 0.811, 0.763], "by_temperature_w_per_m_k": {"100 K": 0.458, "150 K": 0.594, "200 K": 0.686, "250 K": 0.748, "300 K": 0.79, "400 K": 0.841, "500 K": 0.868, "600 K": 0.884}, "notes_on_the_results": {"cautions": ["In this cell, some interpolated modes away from Γ are imaginary, and are left out."]}}, "dielectric_response": {"method": "Perturbation theory in r²SCAN+rVV10 by our DFT code, on a shifted 2×2×2 mesh, with the ions' part from the harmonic modes at Γ. One soft mode can dominate that part in a cell.", "known_error": "These weren't themselves checked against measurements. In 356 oxide cells both constants were a median 2% above those of a method in VASP, whose static constant erred by about 25% against measured oxides. That one was 1.6 to 1.8 times too high for five of nine films with much La or Zr, and only 0.4 to 0.6 of the four highest measured constants, those of Nb₂O₅, SrTa₂O₆, LaLuO₃ and a bismuth borate.", "electronic_dielectric_constant": 4.35, "static_dielectric_constant": 23.2, "mean_born_charges_e": {"Ga": 2.91, "In": 3.19, "O": -2.1, "Zn": 2.15}}, "run_times": ["r²SCAN+rVV10 relaxation, perturbation theory with a field and Allen–Feldman sums in our DFT code (97 atoms): 568 s on 16 vCPUs (AMD EPYC)."]}